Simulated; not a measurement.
{"formula": "CeRhAl4Si2", "space_group": "P4/mmm", "property": "magnetic moments under pressure", "method": {"name": "r²SCAN, from cells of slightly less and more volume with the shape and atoms relaxed, at 0 K", "program": "dft", "known_error": "In our tests of r²SCAN on three strongly magnetic metals, the net moment's fall with pressure was within 12% of the measured one in two of them, but three times too small in YFe₂, and in 29 crystals whose d ln m/d ln V was 1 or more, another meta-GGA found no magnetic order in half, and typically differed by a factor of two in the rest."}, "notes": ["The remaining notes are on the crystal's structure and ground state.", "r²SCAN leaves the 4f electron of trivalent Ce at the Fermi level, which can make an insulator a metal. A partly filled 4f shell has several states in r²SCAN, and a calculation can end in one that is up to 0.1 eV per atom above the lowest.", "r²SCAN can give a metal moments that are too large, or that the real one lacks, and can choose the wrong order."], "caution": "Some of these results are doubtful; see the notes after them.", "structure": {"cell": {"a": 4.223, "c": 7.99}, "sites": [["Ce", "1a", 0, 0, 0], ["Rh", "1b", 0, 0, 0.5], ["Al", "4i", 0, 0.5, 0.332], ["Si", "2h", 0.5, 0.5, 0.1431]], "relaxed_in": "r²SCAN", "starting_structure": "a calculated one from the Materials Project"}, "values": {"log_moment_slope_with_log_volume": null, "hydrostatic_bulk_modulus_GPa": null}, "ground_state": {"method": "r²SCAN", "program": "dft", "energy_above_hull_meV_per_atom": 0, "magnetic_order": "antiferromagnetic", "kind_of_order_is_decided_in_this_method": false}, "notes_on_the_results": {"notes": ["The moments end in another state, even with no strain, so the numbers that follow may be far off, and don't count as results. With 2% less and more volume (steps of 0.02 in ln V), and the shape and atoms relaxed, in the same magnetic order, the pressure changes by +2.31 and −2.13 GPa, which is a bulk modulus of 111 GPa. Each 1% of volume changes a by 0.29% and c by 0.43%. The integral of the spin density's size, which is 0.14 μB per atom, changes by −1.81% when squeezed and by +1.79% when stretched, so d ln m/d ln V is 0.90.", "Its elastic constants didn't settle whether the structure is mechanically stable, and these results are for it with its symmetry kept.", "The remaining notes are on the crystal's structure and ground state.", "The magnetic order is undecided, since the lowest states are too close to rank with confidence.", "In its magnetic order, a distortion strains the crystal by up to 0.5%, which is averaged out in the structure that is given."]}, "run_times": {"this_property": ["r²SCAN relaxation in a fixed cell, 8 runs (16 atoms, 288 k-points, spin-polarised): from 66 s (1 step) to 1.9 min (3 steps) on 16 vCPUs (AMD EPYC), summing to 11 min."]}}